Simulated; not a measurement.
{"formula": "C14H15NO2S2", "space_group": "P2_1", "property": "Bader charges", "method": {"name": "r²SCAN+rVV10, with Bader's analysis of the density", "program": "our DFT code", "known_error": "In our tests on over 100 crystals, our DFT code's and VASP's mean charges of an element differed by 0.01 e in the median, and by about 0.3 e at most, in perchlorates, where our DFT code's match a calculation with all the electrons."}, "notes": ["Sites are numbered by element in the order of the structure's list, and are given only where an element's atoms differ by 0.05 e or more.", "A Bader charge is not an oxidation state: in a salt it's usually smaller, and in an alloy it also counts how the atoms share the space.", "Our own script averages the atoms' charges, and gives any maximum of the density on a bond between two like atoms of a non-metal or metalloid to those atoms.", "The remaining notes are on the crystal's structure and ground state.", "In a crystal of molecules, the gap in r²SCAN+rVV10 was typically 35 to 45% narrower than by G₀W₀ in our tests."], "values": {"mean_charges_e": {"C": -0.07, "H": 0.08, "O": -1.37, "N": -1.62, "S": 2.07}, "charges_of_unlike_sites_e": {"C1": -0.05, "C2": -0.04, "C3": -0.01, "C4": -0.04, "C5": -0.01, "C6": -0.01, "C7": -0.04, "C8": -0.21, "C9": -0.24, "C10": -0.02, "C11": -0.21, "C12": -0.03, "C13": -0.03, "C14": -0.03, "H1": 0.02, "H2": 0.09, "H3": 0.07, "H4": 0.07, "H5": 0.08, "H6": 0.07, "H7": 0.1, "H8": 0.04, "H9": 0.09, "H10": 0.15, "H11": 0.1, "H12": 0.08, "H13": 0.05, "H14": 0.11, "H15": 0.07, "S1": 2.36, "S2": 1.77}, "mean_basin_volumes_Å3": {"C": 11.3, "H": 6.5, "O": 18.5, "N": 16.2, "S": 12.2}}, "structure": {"cell": {"a": 9.423, "b": 8.167, "c": 9.517, "beta": 110.78}, "sites": [["C", "2a", 0.0808, 0, 0.1552], ["C", "2a", 0.0907, 0.7127, 0.2556], ["C", "2a", 0.1401, 0.2088, 0.5089], ["C", "2a", 0.1506, 0.147, 0.143], ["C", "2a", 0.1648, 0.8713, 0.242], ["C", "2a", 0.1703, 0.0502, 0.564], ["C", "2a", 0.2114, 0.3407, 0.5984], ["C", "2a", 0.2374, 0.8159, 0.9239], ["C", "2a", 0.2749, 0.0274, 0.7083], ["C", "2a", 0.3136, 0.3157, 0.744], ["C", "2a", 0.3053, 0.1657, 0.2186], ["C", "2a", 0.3211, 0.8933, 0.3171], ["C", "2a", 0.3474, 0.1579, 0.7997], ["C", "2a", 0.3913, 0.0397, 0.307], ["H", "2a", 0.0327, 0.2217, 0.7933], ["H", "2a", 0.0403, 0.4846, 0.9042], ["H", "2a", 0.0588, 0.2283, 0.3969], ["H", "2a", 0.0869, 0.247, 0.0744], ["H", "2a", 0.1159, 0.8386, 0.873], ["H", "2a", 0.1286, 0.6145, 0.1989], ["H", "2a", 0.1147, 0.9459, 0.4971], ["H", "2a", 0.1222, 0.6778, 0.3736], ["H", "2a", 0.1865, 0.4645, 0.5565], ["H", "2a", 0.2607, 0.6935, 0.9735], ["H", "2a", 0.2922, 0.9094, 1.007], ["H", "2a", 0.3665, 0.4189, 0.8148], ["H", "2a", 0.3881, 0.7942, 0.3847], ["H", "2a", 0.4273, 0.1383, 0.9127], ["H", "2a", 0.4876, 0.5554, 0.6341], ["O", "2a", 0.2297, 0.7149, 0.6579], ["O", "2a", 0.2761, 0.4573, 0.0974], ["N", "2a", 0.4838, 0.7941, 0.8652], ["S", "2a", 0.3123, 0.8254, 0.7788], ["S", "2a", 0.3929, 0.3599, 0.214]], "relaxed_in": "r²SCAN+rVV10", "starting_structure": "a measured one from the Crystallography Open Database"}, "ground_state": {"method": "r²SCAN+rVV10", "program": "our DFT code", "energy_above_hull_meV_per_atom": 241, "magnetic_order": "none"}, "notes_on_the_results": {"notes": ["The basins leave out 3% of the cell, where the density is under 0.001 electrons per bohr³."]}, "run_times": {"this_property": ["Our DFT code, r²SCAN+rVV10 single point with Bader charges (68 atoms, 64 k-points): 51 s on 16 vCPUs (Intel Xeon)."]}}